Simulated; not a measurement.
{"formula": "Sc2IrIn8", "space_group": "P4/mmm", "property": "orbital make-up of the electronic states", "method": {"name": "r²SCAN, with Löwdin's projections of the states", "program": "our DFT code", "known_error": "In our tests on 61 crystals, our DFT code and VASP agreed within 0.05 eV on a centre and 1 point on a share nine times in ten, but another choice of orbitals often changes a share by 10 to 60% of itself, and typically moves a centre by 0.1 eV, or by 0.3 for an early metal's d and 0.7 for a metal's p."}, "notes": ["Our DFT code projects the states on free atoms' orbitals, made orthogonal by Löwdin's method, and our own script averages over energy, so counts and shares are approximate.", "A shell's centre is the mean energy of the middle 80% of its filled states, over all its element's atoms, and its marks are the means around their 10% and 90% points. Its count includes its share of the bonds, so a formally empty shell has one too.", "Energies are from the Fermi level, and states are counted down to −12 eV, or −17 for Sc 3d, In 5s and In 5p. A shell may have gaps between its marks, so its centre is a mean and needn't be a level. Weight in a distant band can pull a mark far out, and the centre too.", "Densities of states are of both spins, and are converged to about 5%, except beside narrow peaks and in dips. Those at the Fermi level are averaged over about 0.1 eV, so beside a steep edge they take in its tail.", "The rest of the states lies in shells that aren't named, such as most elements' outer s, or in no orbital, as between the atoms. Most metals' empty p shells aren't projected on, so their neighbours' counts and shares take in part of that weight.", "The d shell of Sc is wide enough to take in part of the neighbours' states, so its weight in the filled states and at the Fermi level can be too high.", "These states are calculated without spin–orbit coupling, which would split In 5p and Ir 5d."], "values": {"filled_shells": {"Sc 3d": {"electrons_per_atom": 2.0, "centre_eV": -1.84, "lower_mark_eV": -5.3, "upper_mark_eV": -0.3}, "Ir 5d": {"electrons_per_atom": 8.2, "centre_eV": -2.83, "lower_mark_eV": -4.7, "upper_mark_eV": -1.3}, "In 5s": {"electrons_per_atom": 1.1, "centre_eV": -5.97, "lower_mark_eV": -9.1, "upper_mark_eV": -2.1}, "In 5p": {"electrons_per_atom": 2.1, "centre_eV": -3.65, "lower_mark_eV": -7.9, "upper_mark_eV": -0.9}}, "states_at_the_fermi_level_per_eV_per_atom": 0.37, "mean_states_per_eV_per_atom_in_ranges_from_the_fermi_level": {"−1.5 to 0 eV": 0.43, "−0.3 to 0 eV": 0.33, "0 to 0.3 eV": 0.41, "0 to 1.5 eV": 0.55}, "shares_at_the_fermi_level_percent": {"In 5p": 41, "Sc 3d": 30, "In 5s": 15, "Ir 5d": 9, "the rest": 5}, "states_at_the_fermi_level_per_eV_per_atom_of_its_element": {"Sc 3d": 0.6, "Ir 5d": 0.37, "In 5s": 0.078, "In 5p": 0.21}}, "structure": {"cell": {"a": 4.553, "c": 11.797}, "sites": [["Sc", "2g", 0, 0, 0.311], ["Ir", "1a", 0, 0, 0], ["In", "2e", 0, 0.5, 0.5], ["In", "2h", 0.5, 0.5, 0.31], ["In", "4i", 0, 0.5, 0.1279]], "relaxed_in": "r²SCAN", "starting_structure": "a calculated one from the Alexandria database"}, "ground_state": {"method": "r²SCAN", "program": "our DFT code", "energy_above_hull_meV_per_atom": 0, "magnetic_order": "none"}, "notes_on_the_results": {"notes": ["Within 1.5 eV of the Fermi level the density of states, per eV and atom and averaged over about 0.1 eV, is highest (1.18) at the upper end of that range. Within 1.5 eV of the Fermi level it is lowest (0.31) at −0.25 eV."]}, "run_times": {"this_property": ["Our DFT code, r²SCAN single point with density of states (11 atoms, 192 k-points, 1,350-point k-mesh for the density of states): 19 s on 16 vCPUs (AMD EPYC)."]}}